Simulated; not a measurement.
{"material": "amorphous Ge₁₅Te₄₆Se₃₉", "nominal_atomic_percent": {"Ge": 15.0, "Se": 39.0, "Te": 46.0}, "how_its_cells_were_made": "A learned potential (a NEP) cooled 6 melts of about 100 atoms (starting temperature 1200 K) at 0.7 K/ps, under 0.3 GPa, and another, PET-MAD, annealed them. VASP, in r²SCAN+rVV10 without spin, then relaxed each glass's atoms and volume at 0 K. The melts were cooled under a load, which was chosen to bring six trial glasses near their measured densities. So fast a quench leaves more disorder than a real glass has, and the composition may really crystallise or unmix.", "cell": "Number 3 of 6. One cell's values scatter about the glass's.", "atoms_in_the_cell": {"Ge": 15, "Se": 39, "Te": 46}, "structure": {"method": "A learned potential's quench, last relaxed in r²SCAN+rVV10 by our DFT code.", "cubic_cell_side_angstrom": 14.952, "positions_angstrom": {"Ge": [[8.23, 5.41, 1.3], [8.97, 9.45, 4.13], [11.41, 1.58, 3.23], [8.19, 14.71, 2.73], [14.23, 2.92, 2.56], [11.58, 10.42, 2.78], [9.7, 11.95, 11.2], [7.39, 7.59, 14.22], [2.14, 9.3, 7.88], [13.9, 12.32, 1.93], [1.24, 7.96, 10.65], [4.5, 9.53, 14.8], [5.67, 4.66, 7.28], [1.66, 7.69, 14.11], [6.69, 6.57, 4.4]], "Se": [[7.11, 6.9, 11.95], [10.08, 2.37, 5.02], [11.12, 8.34, 3.83], [10.45, 14.76, 2.01], [9.36, 11.18, 2.52], [1.3, 12.04, 2.08], [11.64, 12.08, 12.57], [9.53, 7.2, 0.31], [7.02, 6.55, 6.77], [7.17, 2.78, 7.25], [7.33, 13.4, 0.99], [12.91, 10.42, 0.85], [2.68, 11.64, 7.83], [3.34, 11.49, 14.13], [8.8, 3.38, 0.21], [6.08, 6.07, 0.56], [7.82, 12.7, 12.42], [3.85, 9.29, 2.06], [1.36, 5.63, 11.25], [3.62, 2.42, 2.38], [8.49, 5.2, 3.65], [3.92, 7.64, 13.42], [14.88, 8.84, 8.85], [0.59, 4.48, 3.8], [12.63, 7.32, 10.55], [12.79, 12.07, 4.06], [1.87, 8.24, 5.75], [4.67, 4.87, 9.45], [0.3, 2.49, 0.44], [6.84, 9.85, 14.52], [3.38, 8.19, 9.58], [6.77, 13.32, 10.37], [13.5, 14.23, 0.53], [6.94, 8.65, 3.29], [0.56, 5.64, 13.48], [4.47, 6.05, 3.81], [0.68, 9.25, 12.56], [11.99, 3.51, 1.94], [7.13, 1.81, 3.18]], "Te": [[9.12, 5.72, 9.62], [2.4, 3.87, 0.53], [8.05, 13.58, 5.17], [5.91, 3.01, 10.74], [12.25, 2.04, 13.44], [6.88, 10.92, 7.66], [13.42, 0.9, 11.15], [13.75, 0.75, 3.96], [4.91, 12.28, 3.91], [14.91, 13.25, 13.59], [10.05, 0.25, 6.4], [5.2, 14.45, 5.7], [13.03, 10.78, 10.85], [14.94, 5.54, 7.58], [4.86, 13.98, 1.68], [11.49, 6.73, 12.85], [2.41, 2.05, 7.75], [4.52, 13.95, 11.37], [3.41, 11.43, 11.59], [3.74, 4.25, 5.58], [12.14, 11.57, 8.34], [9.93, 0.53, 13.28], [13.57, 6.73, 1.29], [1.63, 11.77, 4.62], [2.19, 0.32, 2.66], [1.17, 8.15, 1.61], [13.69, 6.21, 3.99], [6.91, 8.99, 10.38], [5.68, 1.12, 8.48], [9.61, 9.48, 10.26], [0.95, 12.93, 9.34], [0.96, 1.91, 11.57], [13.93, 13.67, 7.63], [10.3, 13.88, 9.46], [14.78, 9.72, 5.14], [10.42, 4.41, 11.75], [2.21, 0.06, 5.72], [11.01, 4.68, 7.86], [14.68, 2.79, 7.37], [6.49, 2.41, 0.81], [9.21, 9.69, 6.69], [9.1, 1.23, 10.77], [2.06, 0.05, 13.45], [4.82, 9.83, 6.23], [13.12, 4.95, 9.7], [4.07, 2.93, 12.88]]}}, "density": {"method": "The volume that VASP's r²SCAN+rVV10 gave after the learned potential's quench.", "known_error": "It was about 4% under the measured density in 32 chalcogenide glasses and films.", "g_per_cm3": 4.99}, "thermal_conductivity": {"method": "Calculated by the harmonic theory of Allen and Feldman, in r²SCAN+rVV10 without spin, by our plane-wave PAW DFT code. That relaxed the cell's atoms again at its volume, to 0.003 eV/Å, and found its force constants by perturbation theory, at 300 eV and Γ. They were interpolated to 4×4×4 wavevectors. The long-ranged forces of the Born charges are left out in this cell, where the filled and empty levels at that k-point, which may be a defect's, lie within 0.5 eV, and the levels there are smeared by 0.05 eV. A mode's diffusivity sums its couplings to the others by the heat flux, and we gave that sum's delta function a Gaussian's standard deviation of 0.3 meV, which is four spacings of the lower half of the modes. The modes have Bose–Einstein statistics, and the structure is frozen at every temperature. Anharmonicity, the long free paths of sound waves, any electrons' heat and a film's interfaces are left out.", "known_error": "It usually reads low, and it failed its check on changes. For about 35 chalcogenide glasses and films at room temperature, it gave a median of about 0.75 of the measured value, and 0.6 to 1.15 for eight in ten. Most bulk selenides read about 0.7, as did Ge₂Sb₂Te₅, the best-measured film, while one laboratory's films and two Te-rich glasses mostly read high. It followed the changes among bulk Ge–Ga–Se glasses, but among like tellurides it did worse than assuming none. Other temperatures are unchecked, and many such glasses soften or crystallise below 600 K.", "at_300_k_w_per_m_k": 0.119, "along_x_y_and_z_at_300_k_w_per_m_k": [0.134, 0.11, 0.112], "by_temperature_w_per_m_k": {"100 K": 0.112, "150 K": 0.116, "200 K": 0.117, "250 K": 0.118, "300 K": 0.119, "400 K": 0.119, "500 K": 0.119, "600 K": 0.119}}, "run_times": ["r²SCAN+rVV10 relaxation, perturbation theory and Allen–Feldman sums in our DFT code (100 atoms): 2,737 s on 16 vCPUs (AMD EPYC)."]}